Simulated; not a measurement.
{"step": "O–H → H on another O, sought towards the channel's middle, in a cell of charge +1", "site": "one of the stack's own O atoms", "place": "3.4 Å into the amorphous HfO₂ from interface 1, amorphous InGa₃Zn₂O₈ under amorphous HfO₂", "stack": "amorphous HfO₂ on amorphous InGa₃Zn₂O₈", "series": ["a proton's hop in amorphous HfO₂, towards the channel's middle, in a stack of amorphous HfO₂ on amorphous InGa₃Zn₂O₈, by its depth at interface 1, amorphous InGa₃Zn₂O₈ under amorphous HfO₂"], "model": "The clean cell has 260 atoms and is 11.0 × 11.0 Å in the plane. It repeats 14 Å of amorphous InGa₃Zn₂O₈ and 12 Å of amorphous HfO₂, with no vacuum. The periodic stack has 14 Å of amorphous InGa₃Zn₂O₈ and 12 Å of amorphous HfO₂, with two abrupt interfaces and no hydrogen. Both glasses were melted and quenched together, with walls to keep their cations from mixing, on the learned potential NEP89, and then annealed on the learned potential PET-MAD, while a restraint kept the layers from polarising along the normal. This one was chosen from 8 that r²SCAN relaxed, by their energies, gaps, built-in fields and odd coordinations. It was quenched as InGaZnO₄, and Ga then replaced half of the In, evenly in depth and on the sites with fewer neighbours. r²SCAN aged it by keeping whichever of 601 local disturbances lowered it, and relaxed its atoms and its period at a fixed area. The glass rearranged on that replacement, with atoms moving by up to 2.3 Å, so a site may have other neighbours than in the InGaZnO₄ stack. It is one model of many possible local structures.", "method": "Plane-wave PAW DFT in our DFT code, with waves that fade out about a cutoff of 510 eV and end at 561, the one k-point (¼, ¼, ¼) and 0.01 eV of Gaussian smearing. A model of springs sketched routes for this step, with its possible partners and the sides from which they meet. A learned potential followed those, and proposed 4 routes. The meta-GGA r²SCAN took a single point at each one's top, and relaxed the ends of the lowest 3, with all atoms free in a fixed lattice. It ran a climbing-image nudged elastic band of five inner images on 2 of them, and the one with about the lowest top is given, with a preference for the named bonds and for low ends. The screened hybrid HSE06 then relaxed that route's ends and band again. The values in the double range-separated hybrid HISS are single points on HSE06's structures. A charge's periodic images are removed by this study's own solution of Komsa and Pasquarello's model for layered dielectrics. A band edge is the bulk's in the same functional, lined up by the potential in its layer. Every functional's start, top and end were solved with a search for lower electronic states. This is one step at one site of one model, and another mechanism can be lower. The energies have no vibrations, tunnelling or temperature.", "known_errors": "Against 10 measured activation energies of H₂'s reaction with dangling bonds and of the H's loss, with zero-point terms, HSE06 was 0.35 eV off on average (16% of their size). That missed our marks, but beat predicting no change between like cases. The others' mean misses were: HISS 0.36 eV (17%), r²SCAN 0.39 eV (18%). At the Si and Ge of a channel, its barriers counted from H₂ in the gas were on average 0.33 eV too low (21%), and its energies to free an H atom 0.48 eV too high (18%). Some of the measured barriers count from H₂ dissolved in the oxide, which could move that first error by 0.1 eV (6%) either way. Those are all in Si, SiGe, SiC or SiO₂, and no other material's, passivant's or step's energy was checked. In 162 cases drawn at random, a wider search from another seed found a top over 0.1 eV lower in r²SCAN for 11, by up to 1.05 eV (65% of its barrier). In 124 cases, VASP's r²SCAN barrier on the same structures differed by 0.01 eV on average (0.9%).", "notes": ["In HSE06 and r²SCAN the program warned that an end may lie above its minimum, which would make the barrier from it too low.", "In HSE06 and r²SCAN an atom over 5 Å away moves by over 0.4 Å between the ends, so the energies may include a change in the stack itself.", "In HSE06 the path dips at least 0.09 eV under its end on that side of the top, so the barrier from that dip is higher.", "In r²SCAN the path dips at least 0.06 eV under its end on that side of the top, so the barrier from that dip is higher.", "The two paths differ in whether O67–Hf145 changes, so some of the functionals' spread may come from that."], "conventions": "The reaction energy is the end's less the start's. Each is this route's own local minimum, with the reactants or the products side by side, and their lowest form can lie well under it. Atoms keep their numbers in the clean stack, but for added ones and the site's own H, which follow those, and z runs across the layers. Each near atom is given in one periodic image, so a bond may cross the cell's edge. An IAO charge is an atom's charge in our DFT code's intrinsic atomic orbitals. This thin cell's gap is wider than the bulk's, so it can hold a carrier on atoms that it would leave in a thick layer.", "bonds_in_HSE06": {"broken": ["O64–Hf173", "O67–Hf145", "O89–Hf174", "O97–H261"], "formed": ["Zn57–O72", "O64–Hf180", "O89–Hf173", "O97–Hf178", "O193–H261"]}, "barrier_eV": {"HSE06": 0.62, "HISS": 0.62, "r²SCAN": 0.61}, "reverse_barrier_eV": {"HSE06": 0.79, "HISS": 0.81, "r²SCAN": 0.8}, "reaction_energy_eV": {"HSE06": -0.17, "HISS": -0.19, "r²SCAN": -0.19}, "agreement_of_the_functionals": {"spread_of_the_barrier": "0.01 eV, or 2% of HSE06's barrier", "all_give_the_reaction_energy_one_sign": true}, "paths": {"HSE06": {"distance_along_it_angstrom": [0.0, 1.2, 2.54, 3.56, 4.68, 5.62, 6.72], "uncorrected_energy_eV": [0.0, 0.27, 0.62, 0.33, -0.25, -0.28, -0.19], "lengths_angstrom": {"Zn57–O72": [2.96, 2.79, 2.74, 2.78, 2.23, 2.15, 2.2], "O64–Hf173": [2.14, 2.15, 2.15, 2.15, 2.14, 2.22, 2.92], "O64–Hf180": [2.97, 2.94, 2.91, 2.94, 2.96, 2.8, 2.4], "O67–Hf145": [2.44, 2.43, 2.41, 2.41, 2.44, 2.85, 2.89], "O89–Hf173": [3.01, 3.05, 3.07, 3.06, 3.08, 2.96, 2.3], "O89–Hf174": [2.23, 2.18, 2.17, 2.19, 2.25, 2.4, 2.92], "O97–Hf178": [2.94, 3.18, 3.24, 3.12, 2.74, 2.36, 2.21], "O97–H261": [0.98, 0.99, 1.8, 2.75, 3.35, 3.34, 3.3], "O193–H261": [2.72, 1.52, 0.97, 0.96, 0.98, 0.99, 0.98]}}, "r²SCAN": {"distance_along_it_angstrom": [0.0, 1.18, 2.51, 3.67, 4.61, 5.53, 6.65], "uncorrected_energy_eV": [0.0, 0.26, 0.61, 0.27, -0.21, -0.27, -0.21], "lengths_angstrom": {"Zn57–O72": [2.99, 2.8, 2.75, 2.75, 2.26, 2.15, 2.19], "O64–Hf173": [2.15, 2.16, 2.16, 2.16, 2.16, 2.23, 2.92], "O64–Hf180": [2.95, 2.92, 2.88, 2.91, 2.93, 2.8, 2.4], "O89–Hf173": [2.99, 3.03, 3.05, 3.04, 3.05, 2.94, 2.29], "O89–Hf174": [2.22, 2.18, 2.17, 2.19, 2.23, 2.37, 2.92], "O97–Hf178": [2.96, 3.2, 3.25, 3.11, 2.8, 2.38, 2.21], "O97–H261": [0.99, 0.99, 1.79, 2.87, 3.34, 3.35, 3.31], "O193–H261": [2.71, 1.54, 0.98, 0.96, 0.99, 0.99, 0.99]}}}, "hydrogen's_vibrations_in_r²SCAN": {"moving_atoms_with_all_others_held": ["H261"], "harmonic_modes_per_cm": {"start": [850, 1039, 3110], "top": ["426i", 1202, 3342], "end": [938, 1012, 3162]}, "zero_point_energy_to_add_eV": {"barrier": {"H": -0.028, "D": -0.02}, "reverse_barrier": {"H": -0.035, "D": -0.025}, "reaction_energy": {"H": 0.007, "D": 0.005}}}, "rates": {"about": "Estimates as (kT/h) exp(−barrier/kT), with any zero-point term above, and with no entropy or tunnelling. They are for atoms that already lie as at that end, so the supply of a reactant isn't in them. A barrier under 0.15 eV has none, nor has a path with no top between its ends, or an end that is held or that lies over a dip. The isotope ratio is from the harmonic partition functions of the modes above. An error of 0.1 eV is a factor of 18 at 125 °C, and of 6 at 400 °C.", "forward at 125 °C": {"log10_per_second": {"HSE06": 5.4, "HISS": 5.4, "r²SCAN": 5.6}, "spread_in_decades": 0.2, "rate_over_that_with_D_for_every_moving_H": 1.4}, "forward at 400 °C": {"log10_per_second": {"HSE06": 8.7, "HISS": 8.7, "r²SCAN": 8.8}, "spread_in_decades": 0.1, "rate_over_that_with_D_for_every_moving_H": 1.4}, "reverse at 125 °C": {"log10_per_second": {"HSE06": 3.4, "HISS": 3.1, "r²SCAN": 3.2}, "spread_in_decades": 0.3, "rate_over_that_with_D_for_every_moving_H": 1.5}, "reverse at 400 °C": {"log10_per_second": {"HSE06": 7.5, "HISS": 7.3, "r²SCAN": 7.4}, "spread_in_decades": 0.2, "rate_over_that_with_D_for_every_moving_H": 1.4}}, "electrons_in_HSE06": {"gap of amorphous InGa₃Zn₂O₈, eV": 2.86, "start": {"iao_charges": {"H261": 0.35, "O97": -0.74, "O193": -0.81}}, "top": {"iao_charges": {"H261": 0.36, "O97": -0.8, "O193": -0.76}, "localised orbitals over the valence edge of amorphous InGa₃Zn₂O₈": [{"eV": 0.31, "spin": "both", "filling": 1.0, "largest_shares": {"O97": 0.29, "O187": 0.17, "O131": 0.1, "O127": 0.07}}]}, "end": {"iao_charges": {"H261": 0.35, "O97": -0.79, "O193": -0.74}}}, "ends_in_HSE06": {"start": [{"atom": "H261", "bonds_angstrom": {"O97": 0.985}}, {"atom": "O97", "bonds_angstrom": {"H261": 0.985, "Hf163": 2.146, "Hf172": 2.213, "Hf179": 2.303}, "bond_angles_degrees": [81.8, 105.4, 106.4, 107.5, 116.1, 131.7]}, {"atom": "O193", "bonds_angstrom": {"Hf178": 2.085, "Hf144": 2.113, "Hf179": 2.21}, "bond_angles_degrees": [99.7, 102.1, 133.6]}], "end": [{"atom": "H261", "bonds_angstrom": {"O193": 0.981}}, {"atom": "O97", "bonds_angstrom": {"Hf163": 2.139, "Hf172": 2.184, "Hf178": 2.212, "Hf179": 2.275}, "bond_angles_degrees": [95.6, 100.5, 100.9, 105.9, 113.1, 136.5]}, {"atom": "O193", "bonds_angstrom": {"H261": 0.981, "Hf178": 2.199, "Hf144": 2.262, "Hf179": 2.284}, "bond_angles_degrees": [96.6, 96.8, 109.1, 113.3, 119.0, 119.6]}]}, "near_atoms_in_HSE06_angstrom": {"start": {"H261": [1.01, -1.98, -0.16], "O193": [0.01, 0.46, -0.84], "O97": [1.13, -1.34, 0.57], "O88": [-1.56, -1.06, 1.04], "Hf178": [-1.37, -1.1, -0.97], "Hf179": [1.67, 0.9, 0.55], "O127": [0.74, 0.35, 2.34], "O128": [2.56, 0.39, -1.18], "Hf163": [0.02, -1.72, 2.37], "Hf144": [1.1, 0.24, -2.63], "O190": [0.94, 2.76, 0.25], "O113": [-0.54, -0.97, -2.86], "O73": [-1.98, 2.51, -0.35], "O117": [-3.16, -0.34, -0.92], "Zn57": [-1.08, 2.42, -2.02], "Hf168": [-0.95, 3.11, 1.32], "O237": [0.54, 2.17, -3.03], "O187": [3.24, -0.54, 1.53], "O242": [1.61, -3.3, -0.64], "O252": [-0.39, -3.49, 1.38], "Hf172": [3.05, -2.41, 0.78], "O137": [-1.49, -3.17, -1.2], "Hf170": [-0.08, -4.5, -0.4], "O89": [4.14, -2.45, -1.02], "Hf174": [-4.83, -1.59, -1.32], "O72": [-1.15, 5.37, -1.79], "O64": [-5.26, 4.36, 0.95], "Hf180": [-3.4, -5.39, 2.89], "Hf173": [-5.21, -4.83, -0.19], "Hf145": [-0.36, -0.97, 7.43], "O67": [-1.44, 1.08, 8.18]}, "top, those over 0.1 Å from the start": {"H261": [0.0, 0.0, 0.0], "O193": [-0.19, 0.37, -0.88], "O97": [1.21, -1.18, 0.61], "O88": [-1.51, -1.06, 0.91], "Hf178": [-1.53, -1.27, -1.11], "Hf179": [1.98, 0.93, 0.76], "O127": [0.79, 0.43, 2.4], "O128": [2.48, 0.48, -1.16], "Hf163": [0.09, -1.7, 2.26], "O190": [0.99, 2.68, 0.29], "O117": [-3.24, -0.39, -0.98], "Zn57": [-1.09, 2.57, -2.05], "O187": [3.37, -0.5, 1.61], "Hf172": [2.91, -2.35, 0.75], "O137": [-1.57, -3.29, -1.23], "Hf174": [-4.93, -1.63, -1.32]}, "end, those over 0.1 Å from the start": {"H261": [-0.77, 1.22, -0.65], "O193": [-0.04, 0.56, -0.68], "O97": [1.0, -1.31, 0.54], "O88": [-1.53, -1.18, 1.28], "Hf178": [-0.89, -1.47, -0.61], "Hf179": [1.77, 0.83, 0.7], "O127": [0.78, 0.32, 2.45], "Hf163": [0.12, -1.76, 2.44], "O190": [1.03, 2.7, 0.29], "O113": [-0.29, -1.14, -2.56], "O73": [-1.9, 2.52, -0.41], "O117": [-2.69, -0.48, -0.83], "Zn57": [-1.05, 2.99, -2.1], "Hf168": [-0.85, 3.07, 1.32], "O242": [1.53, -3.31, -0.75], "Hf172": [2.86, -2.43, 0.68], "O137": [-1.47, -3.38, -1.19], "Hf170": [0.0, -4.63, -0.41], "O89": [4.13, -2.8, -0.99], "Hf174": [-4.34, -1.4, -1.41], "O72": [-1.06, 5.18, -1.85], "O64": [-5.07, 4.24, 1.37], "Hf180": [-3.56, -5.49, 2.74], "Hf173": [-5.36, -4.43, -0.36], "Hf145": [-0.31, -1.06, 7.33], "O67": [-1.58, 1.35, 8.28]}}, "other_routes_in_r²SCAN": ["Its top lies 0.12 eV over the given one's."], "in_a_second_code_eV": {"about": "r²SCAN single points on the same structures, over the start and uncorrected.", "VASP 6.6.1": {"top": 0.62, "end": -0.19}, "our DFT code": {"top": 0.61, "end": -0.21}}, "run_times": ["r²SCAN relaxation in our DFT code (260 atoms): 227 s on 16 vCPUs (AMD EPYC).", "r²SCAN single point with a search for lower states in our DFT code, 4 runs (260 to 261 atoms): 191 to 345 s each on 32 vCPUs (AMD EPYC, Intel Xeon).", "searches for saddles and their ends with a learned potential, and not DFT (261 atoms): 14 s on one shared H100.", "r²SCAN single point in our DFT code, 4 runs (261 atoms): 85 to 97 s each on 16 vCPUs (AMD EPYC).", "r²SCAN relaxation of a reaction's end in our DFT code, 6 runs (261 atoms): 130 to 304 s each on 16 vCPUs (AMD EPYC).", "r²SCAN elastic band in our DFT code, 2 runs (261 atoms): 861 to 968 s each on 32 vCPUs (AMD EPYC).", "HSE06 relaxation in our DFT code (260 atoms): 405 s on 32 vCPUs (AMD EPYC).", "HSE06 single point with a search for lower states in our DFT code (260 atoms): 1,134 s on 32 vCPUs (AMD EPYC).", "HSE06 relaxation of a reaction's end in our DFT code, 2 runs (261 atoms): 23 to 28 s each on one H100.", "HSE06 elastic band in our DFT code (261 atoms): 130 s on one H200.", "HSE06 single point with a search for lower states in our DFT code, 3 runs (261 atoms): 60 to 63 s each on one H200.", "HISS single point with a search for lower states in our DFT code, 3 runs (261 atoms): 87 to 91 s each on one H200.", "HISS single point with a search for lower states in our DFT code (260 atoms): 1,857 s on 32 vCPUs (Intel Xeon).", "r²SCAN displacements of hydrogen in our DFT code, 3 runs (261 atoms): 321 to 369 s each on 16 vCPUs (AMD EPYC)."]}